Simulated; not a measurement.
{"series": "on hydroxylated monoclinic HfO₂(-111), with 2.3 terminal OH and 2.3 bridging OH per nm²: ZrCp(NMe₂)₃ loses one NMe₂ after another, the first as it arrives from the gas", "what_changes": "the number of ligands already lost", "about": "These values are gathered from the members' own records, and the series may have further members that aren't given here. A pair of members is compared in the methods that have both. The methods disagree on it if two put it in opposite orders, each by more than any stated margin, and it's otherwise too close to tell if one is within that margin. Signs are counted likewise. A percentage is null where the mean size is within the margin. Agreement between methods doesn't show that they're right.", "quantities": [{"quantity": "the reaction energy, in eV", "methods_and_checks": ["Plane-wave PAW DFT on slabs in the DFT code, with no zero-point terms. A learned potential proposed the structures, r²SCAN+rVV10 converged them, and any other method is a single point on those. This sort of step missed our check against measurements. Against 4 measured apparent activation energies, of silanes with silica's OH and of water with Al–CH₃, with zero-point terms added, r²SCAN+rVV10 was off by 0.27 eV on average (31% of their mean size), and too low in 2. On the same structures the error was 0.26 eV (30%) in HSE06-D3(BJ), 0.28 eV (33%) in rev-vdW-DF2, 0.48 eV (56%) in RPBE. Of 5 differences over 0.3 eV between those cases, r²SCAN+rVV10 had the right sign in 3, and was off by 0.45 eV (55%) on average. One reference was measured in supercritical CO₂, and one is our slope through two measured rates. No barrier of a metal precursor, or on a nitride, was checked. As a rough test of energies, one molecule's ligand exchanges in r²SCAN+rVV10 released this share of a whole cycle's measured heat, which includes the film's condensation: 72% for Al₂O₃. RPBE has no dispersion term, so can put a state that dispersion binds, as it does a large adsorbed molecule, far too high. The methods' agreement is therefore also counted without it."], "members": [{"member": "0", "note": "Its own record lists a doubt. Its largest rise ends at a product far above its lowest.", "r²SCAN+rVV10": -3.24, "HSE06-D3(BJ)": -3.43, "rev-vdW-DF2": -2.69, "RPBE": -0.53, "ωB97M-V": -3.46}, {"member": "1", "note": "Its own record lists a doubt.", "r²SCAN+rVV10": 0.97, "HSE06-D3(BJ)": 0.97, "rev-vdW-DF2": 0.77, "RPBE": -0.45, "ωB97M-V": 0.99}], "agreement": {"margin": 0.03, "all methods but RPBE": {"on_each_member's_sign": {"agree": 2, "disagree": 0}, "on_each_pair's_order": {"agree": 1, "disagree": 0}}, "all methods": {"on_each_member's_sign": {"agree": 1, "disagree": 1}, "on_each_pair's_order": {"agree": 1, "disagree": 0}}, "HSE06-D3(BJ) against r²SCAN+rVV10": {"on_each_member's_sign": {"agree": 2, "disagree": 0}, "on_each_pair's_order": {"agree": 1, "disagree": 0}, "mean_difference": -0.095, "mean_absolute_difference_as_percent_of_the_mean_size": 4.5, "mean_absolute_difference_in_changes_between_members_as_percent_of_their_mean_size": 4.5}, "rev-vdW-DF2 against r²SCAN+rVV10": {"on_each_member's_sign": {"agree": 2, "disagree": 0}, "on_each_pair's_order": {"agree": 1, "disagree": 0}, "mean_difference": 0.175, "mean_absolute_difference_as_percent_of_the_mean_size": 17.8, "mean_absolute_difference_in_changes_between_members_as_percent_of_their_mean_size": 17.8}, "ωB97M-V against r²SCAN+rVV10": {"on_each_member's_sign": {"agree": 2, "disagree": 0}, "on_each_pair's_order": {"agree": 1, "disagree": 0}, "mean_difference": -0.1, "mean_absolute_difference_as_percent_of_the_mean_size": 5.7, "mean_absolute_difference_in_changes_between_members_as_percent_of_their_mean_size": 5.7}, "RPBE against r²SCAN+rVV10": {"on_each_member's_sign": {"agree": 1, "disagree": 1}, "on_each_pair's_order": {"agree": 1, "disagree": 0}, "mean_difference": 0.645, "mean_absolute_difference_as_percent_of_the_mean_size": 98.1, "mean_absolute_difference_in_changes_between_members_as_percent_of_their_mean_size": 98.1}}}]}